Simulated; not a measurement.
{"formula": "ZrAl2", "space_group": "P6_3/mmc", "property": "relaxed structure and ground state", "method": {"name": "BLYP", "program": "dft", "in_general": "The crystal is relaxed with density functional theory in a plane-wave PAW code, using BLYP, a GGA functional, with spin. DFT starts from a learned potential's guess (PET-MAD or PET-OMat) where that lies near the starting structure, and from the starting structure too where the guess goes far. A few collinear magnetic orders are tried wherever a moment survives, and the relaxation keeps the starting symmetry unless such an order lowers it. All this is at 0 K, for perfectly ordered crystals, without zero-point energy, spin–orbit coupling, a Hubbard U or long-range dispersion forces."}, "values": {"volume_Å3_per_atom": 18.25, "density_g_per_cm3": 4.4, "formation_energy_eV_per_atom": -0.508, "band_gap_eV": 0.0, "magnetic_order": "none"}, "structure": {"cell": {"a": 5.342, "c": 8.864}, "sites": [["Zr", "4f", "1/3", "2/3", 0.0651], ["Al", "2a", 0, 0, 0], ["Al", "6h", 0.829, 0.658, 0.25]], "relaxed_in": "BLYP", "starting_structure": "a calculated one from the Materials Project", "before_relaxation": {"space_group": "P6_3/mmc", "cell": {"a": 5.276, "c": 8.739}, "sites": [["Zr", "4f", "1/3", "2/3", 0.0651], ["Al", "2a", 0, 0, 0], ["Al", "6h", 0.8293, 0.6586, 0.25]]}}, "notes_on_the_results": {"notes": ["Relaxed ZrAl₂: space group P6_3/mmc, 12 atoms in the primitive cell, 18.25 Å³ per atom, 4.40 g/cm³", "Neighbours: Zr has 12 Al (6 at 3.13, 3 at 3.14 and 3 at 3.17 Å) and 4 Zr (1 at 3.28 and 3 at 3.29 Å). Al1 has 6 Al at 2.72 Å and 6 Zr at 3.14 Å [icosahedron]. Al2 has 6 Al (2 at 2.60, 2 at 2.72 and 2 at 2.74 Å) and 6 Zr (4 at 3.13 and 2 at 3.17 Å) [icosahedron].", "Formation energy: −0.508 eV per atom, from hcp Zr (space group P6_3/mmc) and fcc Al (space group Fm-3m).", "Magnetism: no moments. No lower state came from starting with parallel spins.", "Band gap (BLYP): none, so it is a metal. The density of states at the Fermi level, averaged over about 0.1 eV, is 0.34 per eV per atom."]}, "run_times": {"this_calculation": ["BLYP single point, 5 runs (12 atoms): from 5 s (196 k-points, light settings) to 9 s (486 k-points) on 4 vCPUs (Intel Xeon), summing to 37 s.", "BLYP relaxation (12 atoms, 245 k-points, 6 steps): 12 s on 4 vCPUs (Intel Xeon).", "BLYP single point with band energies (12 atoms, 320 k-points, bands at 95 k-points): 15 s on 4 vCPUs (Intel Xeon).", "Together these used 4.3 vCPU-minutes."]}}